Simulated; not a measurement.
{"material": "amorphous SiO₂/largely crystalline HfO₂ with an oxide layer of 50% Mo and 50% Pr", "family": "dipole layers between amorphous silica and largely crystalline hafnia", "design": {"dopant": "Pr", "codopant": "Mo", "share": 50}, "added_cations_1e14_per_cm2": {"Mo": 3.63, "Pr": 3.63}, "method": "Learned potentials made this structure. NEP89 quenched the two films, and PET-MAD relaxed them, and then, with every mass set to 25 u, melted the middle of the stack at 5000 K, held it at 3200 K for 4.5 ps, cooled it to 1400 K in 9 ps and then to 100 K, and relaxed it. r²SCAN in our DFT code at 500 eV (PAW, Γ point, dipole correction) then relaxed it for up to 12 steps, towards 0.12 eV/Å. Atoms tagged 0 stayed where the potentials put them, and those tagged 2 moved as one body. The undoped stacks' and crystalline oxides' values were calculated beforehand in our DFT code, with the same PAW files. A threshold shift is the vacuum step of a blank, which is the same stack with a layer of HfO₂, less this stack's. The learned potential is poor for open 4f shells, so it melted La in place of Pr, and only the DFT relaxation tells the two apart. There Pr is trivalent, with its 4f electrons held in the core, so their levels are left out of the gap.", "check_against_measurements": "This method missed its check: for six elements, differences between mean shifts were 0.32 V off, where 0.25 was allowed and predicting no change gives 0.44. That supports a large change's direction, and not its size. The other quantities are unchecked. No measured shift was compared for Mo. No measured shift was compared for Pr.", "limits": "There is no silicon channel, gate metal or fixed charge, and the layer was put at the interface by hand. The potentials have no explicit long-range electrostatics. PET-MAD's energies favour large dipoles more than r²SCAN's do, so it probably exaggerates differences between layers. The slab's free faces can set its gap. The melt's height is fixed by an assumed volume for each oxide, which the added thickness mostly repeats.", "note": "This is one small glass. Its step scatters from glass to glass by 0.6 to 1.2 V, depending on the layer, so only the mean of many is a prediction. A state's shares are as our DFT code divides it among the atoms, and another division would give other shares.", "caution": "Some of these results are doubtful; see the notes after them.", "zero_of_the_shifts": "The blank only adds HfO₂ to HfO₂, which should shift nothing, yet its vacuum step lies 0.26 ± 0.05 V from that of the stack with no layer, for an unknown cause. So the zero of these shifts is unsure by about that much, and those from the blank were mostly more negative than the measured ones.", "threshold_shift_of_all_cells_V": {"mean": -0.447, "standard_error": 0.077, "cells": 127, "mean_from_the_stack_with_no_layer": -0.185}, "r2SCAN": {"vacuum_step_hafnia_less_silica_eV": -1.199, "slab_gap_eV": 2.417, "highest_filled_state_shares": {"O": 0.95, "Si": 0.0, "Hf": 0.05, "Pr": 0.0, "Mo": 0.0}, "lowest_empty_state_shares": {"O": 0.38, "Si": 0.0, "Hf": 0.03, "Pr": 0.01, "Mo": 0.58}, "threshold_shift_V": -0.503, "largest_force_left_eV_per_angstrom": 0.08, "dopants": {"Mo": {"effective_coordination_number": 4.19, "oxygen_bond_angstrom": 1.81, "share_of_its_oxygens_on_Si": 0.17, "share_of_its_oxygens_on_Hf": 0.39}, "Pr": {"effective_coordination_number": 5.96, "oxygen_bond_angstrom": 2.425, "share_of_its_oxygens_on_Si": 0.27, "share_of_its_oxygens_on_Hf": 0.45}}, "Si_O_Si_bridges": 44, "oxygens_on_one_Si": 8, "O_O_bonds": 0}, "structure_from_the_learned_potentials": {"cell_angstrom": [10.5, 10.5, 30.0], "elements": "O O O O O Si Si Si Si O Si Si O O O O O O O O Si Si O O Si Si O O O O Si O O Si Si O O Si O O Si Si Si Si O Si O O O O O O Si Si O O O Si O O O O O Si O O O O O Si O O Hf O Hf Hf Hf Hf O O O O O O O O O O O Hf O O O O O O O O O O O O O O Hf Hf Hf O O O O O Hf Hf Hf O O O O O Hf Hf Hf Hf Hf Hf O Hf O Hf Hf O O O O O Hf Hf O O Hf O O O O O O O Pr O O Pr O Mo Mo O O Pr O O O O Pr O Mo Mo O O O O", "tags": "01101001111001001110010101100011110000111111101110000111000000000011100122111121112121122122212112121221121221212121121212212222112211112122211211111111111111111111111111", "positions_angstrom": [[1.5, 6.109, 8.608], [0.12, 1.592, 11.567], [9.709, 9.714, 11.954], [9.453, 1.032, 5.281], [7.822, 3.531, 13.607], [4.208, 8.184, 6.286], [9.647, 2.476, 6.076], [8.523, 4.998, 13.47], [9.812, 8.194, 11.37], [3.897, 9.255, 10.645], [7.441, 4.108, 9.619], [3.072, 6.487, 8.475], [7.533, 4.379, 7.977], [9.738, 4.76, 12.395], [8.498, 3.562, 5.662], [2.8, 2.696, 7.6], [2.201, 1.557, 9.873], [1.017, 3.822, 10.681], [8.274, 7.758, 11.042], [9.347, 2.106, 7.639], [7.524, 4.675, 6.391], [10.042, 4.496, 10.825], [7.769, 8.031, 7.72], [2.392, 2.218, 12.411], [6.704, 9.218, 7.75], [0.146, 6.896, 8.969], [7.464, 6.023, 12.798], [3.265, 4.152, 5.516], [8.193, 6.123, 6.006], [9.105, 8.671, 5.48], [1.464, 2.32, 11.091], [3.393, 1.486, 14.68], [9.186, 0.445, 9.737], [6.556, 1.828, 11.577], [9.963, 10.041, 5.792], [0.976, 9.902, 5.273], [5.645, 8.907, 6.565], [2.952, 1.328, 8.465], [5.631, 0.553, 11.101], [2.352, 10.134, 13.342], [7.104, 6.696, 11.373], [4.115, 7.682, 11.134], [9.381, 0.635, 11.302], [2.156, 1.212, 13.681], [9.883, 5.801, 9.884], [2.338, 2.895, 6.044], [8.043, 1.279, 11.875], [3.678, 6.675, 9.957], [6.984, 5.532, 10.241], [3.351, 7.867, 7.639], [0.69, 3.065, 5.911], [9.98, 10.101, 7.415], [4.397, 5.188, 6.154], [4.958, 10.214, 9.883], [5.96, 9.177, 9.175], [2.484, 5.422, 15.755], [5.934, 4.643, 5.951], [2.359, 10.478, 5.888], [3.961, 5.355, 7.722], [3.424, 9.337, 5.466], [2.252, 0.192, 7.52], [2.692, 1.472, 5.293], [4.458, 0.77, 8.728], [8.807, 7.499, 6.613], [10.143, 7.243, 7.476], [4.354, 6.725, 5.539], [0.138, 8.202, 9.932], [8.879, 3.57, 10.169], [6.48, 2.948, 10.366], [9.003, 0.622, 8.196], [7.481, 0.161, 7.766], [3.295, 7.492, 12.475], [3.903, 5.037, 24.298], [5.053, 3.286, 24.723], [8.078, 8.584, 20.6], [5.667, 3.441, 19.01], [0.239, 6.946, 19.336], [0.106, 10.37, 19.402], [10.302, 3.295, 24.727], [1.387, 10.322, 21.066], [4.423, 8.072, 19.696], [1.416, 3.085, 20.925], [2.61, 3.293, 24.674], [3.875, 8.304, 15.2], [5.373, 5.037, 22.909], [7.037, 3.34, 20.929], [9.568, 6.572, 17.57], [5.372, 8.539, 22.907], [10.299, 10.294, 24.722], [5.37, 10.148, 19.344], [7.857, 10.293, 24.672], [7.899, 8.542, 22.715], [5.374, 1.54, 22.904], [3.884, 10.332, 20.68], [2.608, 10.29, 24.669], [6.698, 10.236, 21.084], [7.214, 3.394, 16.184], [2.652, 1.545, 22.714], [10.048, 9.198, 15.059], [2.65, 8.544, 22.71], [1.409, 8.725, 19.035], [5.05, 10.289, 24.719], [5.047, 6.787, 24.722], [9.264, 6.949, 20.805], [8.569, 4.963, 16.909], [1.238, 10.295, 23.196], [2.674, 1.534, 20.62], [7.901, 5.041, 22.717], [10.298, 6.792, 24.723], [6.63, 1.404, 19.052], [7.856, 6.796, 24.672], [5.987, 1.929, 13.118], [6.491, 3.289, 23.197], [7.911, 1.424, 20.601], [1.241, 3.296, 23.198], [6.746, 6.741, 17.025], [6.768, 6.736, 20.866], [7.902, 1.545, 22.716], [9.19, 10.275, 20.864], [7.86, 3.293, 24.674], [5.696, 6.705, 18.975], [3.9, 8.538, 24.295], [9.151, 8.542, 24.3], [8.217, 5.18, 20.639], [6.487, 6.789, 23.198], [9.154, 5.042, 24.301], [2.606, 6.794, 24.665], [3.906, 1.539, 24.298], [1.468, 7.003, 21.017], [0.448, 3.234, 19.014], [6.489, 10.29, 23.197], [0.122, 8.544, 22.91], [10.026, 4.855, 19.8], [4.766, 5.08, 19.6], [6.459, 8.574, 15.141], [8.601, 1.191, 15.03], [9.154, 1.544, 24.301], [2.698, 8.578, 20.589], [0.124, 1.548, 22.911], [2.652, 5.039, 22.712], [1.236, 6.793, 23.194], [6.838, 8.672, 18.918], [1.898, 5.982, 18.419], [0.122, 5.043, 22.908], [1.568, 1.272, 18.88], [8.909, 5.478, 14.966], [1.617, 10.416, 16.267], [9.579, 1.862, 19.584], [1.703, 7.842, 13.93], [0.693, 1.505, 14.426], [7.331, 4.899, 18.772], [8.291, 8.474, 16.896], [4.582, 3.826, 17.285], [3.026, 5.094, 17.34], [7.196, 2.231, 14.843], [9.855, 3.626, 17.35], [5.703, 7.494, 11.488], [4.824, 10.229, 13.871], [2.094, 3.526, 17.757], [9.732, 0.258, 17.313], [5.913, 1.145, 15.482], [0.095, 7.373, 12.482], [3.443, 1.58, 17.016], [9.447, 8.675, 18.991], [5.286, 7.264, 15.681], [0.026, 0.26, 15.694], [4.18, 2.212, 19.52], [5.312, 5.978, 14.608], [4.563, 10.279, 17.618], [4.333, 6.597, 17.324]]}, "structure_after_r2SCAN": {"cell_angstrom": [10.5, 10.5, 30.0], "elements": "O O O O O Si Si Si Si O Si Si O O O O O O O O Si Si O O Si Si O O O O Si O O Si Si O O Si O O Si Si Si Si O Si O O O O O O Si Si O O O Si O O O O O Si O O O O O Si O O Hf O Hf Hf Hf Hf O O O O O O O O O O O Hf O O O O O O O O O O O O O O Hf Hf Hf O O O O O Hf Hf Hf O O O O O Hf Hf Hf Hf Hf Hf O Hf O Hf Hf O O O O O Hf Hf O O Hf O O O O O O O Pr O O Pr O Mo Mo O O Pr O O O O Pr O Mo Mo O O O O", "tags": "01101001111001001110010101100011110000111111101110000111000000000011100122111121112121122122212112121221121221212121121212212222112211112122211211111111111111111111111111", "positions_angstrom": [[1.5, 6.109, 8.608], [0.108, 1.704, 11.529], [9.715, 9.813, 11.934], [9.453, 1.032, 5.281], [7.801, 3.771, 13.508], [4.208, 8.184, 6.286], [9.647, 2.476, 6.076], [8.603, 5.186, 13.354], [9.794, 8.291, 11.334], [3.883, 9.3, 10.621], [7.417, 4.181, 9.608], [3.072, 6.487, 8.475], [7.533, 4.379, 7.977], [9.825, 4.818, 12.336], [8.498, 3.562, 5.662], [2.8, 2.696, 7.6], [2.166, 1.545, 9.845], [0.999, 3.887, 10.503], [8.254, 7.92, 10.907], [9.347, 2.106, 7.639], [7.524, 4.675, 6.391], [10.043, 4.558, 10.756], [7.769, 8.031, 7.72], [2.398, 2.438, 12.285], [6.704, 9.218, 7.75], [0.165, 6.941, 8.966], [7.567, 6.212, 12.68], [3.265, 4.152, 5.516], [8.193, 6.123, 6.006], [9.105, 8.671, 5.48], [1.442, 2.414, 10.99], [3.359, 1.833, 14.576], [9.177, 0.485, 9.734], [6.541, 1.931, 11.54], [9.963, 10.041, 5.792], [0.976, 9.902, 5.273], [5.645, 8.907, 6.565], [2.952, 1.328, 8.465], [5.616, 0.617, 11.119], [2.346, 10.405, 13.304], [7.108, 6.834, 11.271], [4.088, 7.727, 11.122], [9.375, 0.731, 11.288], [2.138, 1.49, 13.583], [9.84, 5.875, 9.85], [2.338, 2.895, 6.044], [8.024, 1.372, 11.843], [3.683, 6.696, 9.948], [6.973, 5.628, 10.182], [3.351, 7.867, 7.639], [0.69, 3.065, 5.911], [9.98, 10.101, 7.415], [4.397, 5.188, 6.154], [4.972, 10.24, 9.893], [5.976, 9.204, 9.187], [2.397, 6.022, 15.53], [5.934, 4.643, 5.951], [2.359, 10.478, 5.888], [3.961, 5.355, 7.722], [3.424, 9.337, 5.466], [2.252, 0.192, 7.52], [2.692, 1.472, 5.293], [4.458, 0.77, 8.728], [8.807, 7.499, 6.613], [10.143, 7.243, 7.476], [4.354, 6.725, 5.539], [0.177, 8.252, 9.923], [8.844, 3.639, 10.17], [6.442, 3.024, 10.317], [9.003, 0.622, 8.196], [7.481, 0.161, 7.766], [3.222, 7.549, 12.428], [3.91, 5.55, 24.077], [5.06, 3.799, 24.502], [8.076, 9.081, 20.383], [5.671, 3.932, 18.724], [0.23, 7.443, 19.148], [0.101, 10.866, 19.186], [10.31, 3.809, 24.506], [1.392, 10.839, 20.846], [4.425, 8.56, 19.487], [1.441, 3.599, 20.72], [2.618, 3.807, 24.453], [3.884, 8.636, 15.025], [5.381, 5.551, 22.688], [7.042, 3.838, 20.723], [9.595, 7.046, 17.332], [5.38, 9.052, 22.686], [10.307, 10.808, 24.501], [5.375, 10.643, 19.117], [7.865, 10.806, 24.451], [7.907, 9.056, 22.494], [5.381, 2.054, 22.683], [3.888, 10.837, 20.451], [2.615, 10.804, 24.448], [6.7, 10.743, 20.865], [7.238, 3.766, 16.121], [2.659, 2.059, 22.494], [10.13, 9.52, 15.019], [2.658, 9.058, 22.489], [1.419, 9.23, 18.818], [5.057, 10.803, 24.498], [5.055, 7.301, 24.501], [9.256, 7.438, 20.611], [8.607, 5.382, 16.755], [1.246, 10.809, 22.976], [2.689, 2.038, 20.408], [7.908, 5.555, 22.496], [10.306, 7.305, 24.502], [6.634, 1.909, 18.828], [7.864, 7.309, 24.452], [5.981, 2.146, 13.055], [6.499, 3.803, 22.976], [7.908, 1.935, 20.382], [1.249, 3.809, 22.978], [6.756, 7.196, 16.834], [6.77, 7.244, 20.647], [7.91, 2.058, 22.495], [9.185, 10.776, 20.635], [7.867, 3.806, 24.453], [5.689, 7.196, 18.77], [3.908, 9.052, 24.074], [9.158, 9.056, 24.079], [8.204, 5.676, 20.43], [6.495, 7.302, 22.977], [9.161, 5.555, 24.08], [2.614, 7.308, 24.444], [3.913, 2.052, 24.077], [1.471, 7.518, 20.798], [0.467, 3.733, 18.833], [6.496, 10.804, 22.976], [0.13, 9.058, 22.689], [10.015, 5.356, 19.585], [4.814, 5.552, 19.401], [6.486, 9.021, 14.943], [8.59, 1.499, 14.967], [9.162, 2.058, 24.08], [2.7, 9.091, 20.366], [0.131, 2.061, 22.69], [2.659, 5.553, 22.492], [1.244, 7.307, 22.973], [6.844, 9.175, 18.683], [1.916, 6.49, 18.22], [0.13, 5.557, 22.687], [1.574, 1.793, 18.669], [8.98, 5.724, 14.821], [1.611, 10.91, 16.24], [9.6, 2.378, 19.417], [1.676, 8.105, 13.872], [0.668, 1.835, 14.276], [7.34, 5.381, 18.565], [8.324, 8.93, 16.705], [4.542, 4.321, 17.044], [2.982, 5.614, 17.094], [7.188, 2.558, 14.809], [9.869, 4.036, 17.172], [5.68, 7.563, 11.457], [4.811, 10.587, 13.833], [2.055, 4.052, 17.487], [9.663, 0.681, 17.187], [5.872, 1.533, 15.442], [0.006, 7.473, 12.491], [3.379, 2.085, 16.865], [9.458, 9.137, 18.809], [5.344, 7.669, 15.478], [0.032, 0.641, 15.593], [4.175, 2.726, 19.279], [5.4, 6.366, 14.428], [4.499, 10.746, 17.442], [4.337, 7.043, 17.118]]}, "notes_on_the_results": {"known_limit": "Where our DFT code holds a lanthanide's 4f shell in the core, it uses pslibrary's PAW files with an added f projector. That projector was set by agreement with VASP, so a repeat in VASP isn't wholly independent. "}, "run_times": ["melt and quench of 2 cells with the learned potential PET-MAD, 64 runs (170 atoms): 4,188 to 8,327 s each on 4 vCPUs (AMD EPYC).", "r²SCAN relaxation in our DFT code, 128 runs (170 atoms): 178 to 1,289 s each on 16 vCPUs (AMD EPYC, Intel Xeon).", "HSE06 single point in our DFT code, 4 runs (170 atoms): 519 to 1,327 s each on 16 vCPUs (AMD EPYC, Intel Xeon)."]}